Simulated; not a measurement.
{"material": "amorphous SiO₂/largely crystalline HfO₂ with an oxide layer of 50% Eu and 50% Zr", "family": "dipole layers between amorphous silica and largely crystalline hafnia", "design": {"dopant": "Zr", "codopant": "Eu", "share": 50}, "added_cations_1e14_per_cm2": {"Eu": 3.63, "Zr": 3.63}, "method": "Learned potentials made this structure. NEP89 quenched the two films, and PET-MAD relaxed them, and then, with every mass set to 25 u, melted the middle of the stack at 5000 K, held it at 3200 K for 4.5 ps, cooled it to 1400 K in 9 ps and then to 100 K, and relaxed it. r²SCAN in VASP at 420 eV (PAW, Γ point, dipole correction) then relaxed it for up to 12 steps, towards 0.12 eV/Å. Atoms tagged 0 stayed where the potentials put them, and those tagged 2 moved as one body. A threshold shift is the vacuum step of a blank, which is the same stack with a layer of HfO₂, less this stack's. The learned potential is poor for open 4f shells, so it melted Y in place of Eu, and only the DFT relaxation tells the two apart. There Eu is trivalent, with its 4f electrons held in the core, so their levels are left out of the gap. Our DFT code has no PAW file of Eu, Gd or Yb with 4f in the core, so VASP calculated these cells. The undoped ones are our DFT code's.", "check_against_measurements": "This method missed its check: for six elements, differences between mean shifts were 0.32 V off, where 0.25 was allowed and predicting no change gives 0.44. That supports a large change's direction, and not its size. The other quantities are unchecked. No measured shift was compared for Eu. No measured shift was compared for Zr.", "limits": "There is no silicon channel, gate metal or fixed charge, and the layer was put at the interface by hand. The potentials have no explicit long-range electrostatics. PET-MAD's energies favour large dipoles more than r²SCAN's do, so it probably exaggerates differences between layers. The slab's free faces can set its gap. The melt's height is fixed by an assumed volume for each oxide, which the added thickness mostly repeats.", "note": "This is one small glass. Its step scatters from glass to glass by 0.6 to 1.2 V, depending on the layer, so only the mean of many is a prediction. A state's shares are of its weight inside VASP's PAW spheres, and another division would give other shares.", "zero_of_the_shifts": "The blank only adds HfO₂ to HfO₂, which should shift nothing, yet its vacuum step lies 0.26 ± 0.05 V from that of the stack with no layer, for an unknown cause. So the zero of these shifts is unsure by about that much, and those from the blank were mostly more negative than the measured ones.", "threshold_shift_of_all_cells_V": {"mean": -0.274, "standard_error": 0.07, "cells": 127, "mean_from_the_stack_with_no_layer": -0.013}, "r2SCAN": {"vacuum_step_hafnia_less_silica_eV": -2.434, "slab_gap_eV": 3.31, "highest_filled_state_shares": {"O": 0.95, "Si": 0.01, "Hf": 0.0, "Eu": 0.04, "Zr": 0.0}, "lowest_empty_state_shares": {"O": 0.14, "Si": 0.0, "Hf": 0.86, "Eu": 0.0, "Zr": 0.0}, "threshold_shift_V": 1.466, "largest_force_left_eV_per_angstrom": 0.367, "dopants": {"Eu": {"effective_coordination_number": 5.09, "oxygen_bond_angstrom": 2.277, "share_of_its_oxygens_on_Si": 0.52, "share_of_its_oxygens_on_Hf": 0.57}, "Zr": {"effective_coordination_number": 5.06, "oxygen_bond_angstrom": 2.061, "share_of_its_oxygens_on_Si": 0.38, "share_of_its_oxygens_on_Hf": 0.76}}, "Si_O_Si_bridges": 41, "oxygens_on_one_Si": 15, "O_O_bonds": 0}, "structure_from_the_learned_potentials": {"cell_angstrom": [10.5, 10.5, 30.0], "elements": "O O O Si O O Si O O Si Si Si O O Si Si O Si O Si O Si Si Si O O Si O Si O O O Si Si O O Si O O Si O O Si O O O O O O O O O O Si O Si Si O O Si O O O O O O O O Si O O O O Hf Hf O O O O O O O O Hf Hf O O Hf O O O Hf O O O O Hf Hf O O O O Hf O Hf O O O Hf O Hf Hf O O O O O Hf Hf Hf O O O Hf Hf O O Hf O Hf O O O Hf O Hf O O O O Hf O Hf O Eu Eu O Zr O O O O Eu Zr O O O Eu O O O O Zr O Zr O", "tags": "0110111100111100010000100000110111010111101111010000110011100111100010102121122122212112121111111122221112222122121112211221221112222211211222111111111111111111111111", "positions_angstrom": [[9.99, 1.163, 5.665], [7.071, 1.51, 11.057], [0.483, 8.384, 13.986], [6.334, 0.602, 7.455], [10.221, 8.364, 9.676], [7.791, 3.967, 10.615], [8.291, 2.575, 11.223], [0.148, 9.909, 11.892], [8.33, 4.993, 8.158], [7.31, 4.896, 9.422], [0.381, 2.769, 9.575], [4.554, 8.742, 10.224], [8.289, 9.736, 10.832], [6.694, 6.887, 12.877], [10.016, 8.405, 8.046], [2.273, 7.023, 7.275], [2.165, 5.665, 6.377], [5.881, 6.36, 11.497], [5.89, 4.426, 8.741], [10.462, 2.546, 6.454], [2.137, 4.033, 8.447], [7.879, 7.685, 6.232], [3.752, 4.285, 12.056], [8.198, 4.75, 6.541], [9.816, 9.944, 7.545], [5.176, 10.099, 6.903], [4.969, 8.501, 7.125], [7.59, 0.715, 6.437], [8.6, 3.193, 14.301], [6.924, 6.261, 10.249], [8.616, 7.689, 7.67], [2.032, 10.45, 13.558], [8.072, 7.706, 13.289], [9.633, 8.928, 11.076], [2.608, 6.528, 8.8], [0.481, 4.46, 9.972], [9.007, 10.452, 6.22], [3.718, 2.703, 12.108], [2.996, 4.947, 10.783], [6.984, 0.034, 10.419], [6.862, 10.231, 16.343], [3.49, 7.952, 6.681], [3.079, 6.078, 14.518], [9.113, 7.725, 12.078], [9.589, 2.18, 10.395], [10.107, 0.384, 14.49], [8.546, 9.016, 5.468], [7.602, 9.132, 13.994], [6.987, 0.029, 8.82], [0.841, 7.789, 7.324], [8.214, 6.169, 5.698], [1.482, 3.083, 6.094], [4.716, 7.408, 11.158], [0.458, 9.926, 13.534], [6.249, 7.796, 6.387], [5.566, 3.624, 7.342], [1.986, 5.136, 9.588], [3.355, 7.656, 14.261], [1.608, 1.947, 10.161], [2.477, 4.132, 6.862], [10.492, 2.224, 8.037], [8.625, 2.69, 12.78], [5.66, 9.782, 10.903], [3.202, 9.554, 10.374], [5.272, 4.945, 11.985], [5.664, 2.043, 7.655], [4.088, 3.887, 6.714], [4.992, 8.235, 8.714], [7.585, 8.905, 15.637], [6.736, 4.058, 6.294], [8.482, 6.93, 14.674], [9.41, 3.754, 6.111], [3.608, 0.417, 22.518], [8.923, 0.528, 20.259], [2.196, 5.674, 23.003], [7.644, 4.478, 14.418], [5.303, 7.629, 19.068], [8.816, 2.175, 24.482], [8.818, 9.171, 24.484], [5.5, 1.986, 17.117], [1.081, 0.424, 22.717], [6.332, 3.926, 22.718], [0.759, 9.175, 24.529], [1.139, 2.019, 19.086], [10.112, 0.424, 24.11], [4.492, 0.101, 14.697], [4.799, 3.992, 18.626], [2.197, 9.174, 23.003], [0.22, 2.368, 17.331], [8.817, 5.676, 24.485], [2.935, 9.173, 20.68], [8.793, 3.893, 20.485], [6.468, 7.821, 16.158], [7.606, 2.096, 20.892], [7.487, 3.85, 18.967], [1.695, 5.875, 15.345], [8.908, 7.336, 20.287], [4.581, 3.844, 16.555], [8.86, 7.418, 22.525], [3.567, 9.172, 24.476], [8.86, 0.419, 22.527], [0.758, 2.175, 24.53], [3.782, 7.248, 20.391], [7.599, 5.676, 20.889], [1.084, 5.879, 19.137], [6.333, 0.426, 22.717], [3.607, 3.921, 22.52], [1.079, 3.924, 22.715], [4.86, 7.424, 24.104], [2.401, 5.698, 20.886], [7.448, 9.175, 23.01], [2.195, 2.175, 23.002], [1.36, 9.11, 16.406], [6.006, 2.174, 24.531], [10.081, 3.562, 14.831], [3.864, 9.233, 17.038], [1.972, 3.954, 18.996], [4.86, 0.423, 24.103], [10.112, 3.923, 24.109], [3.635, 3.94, 20.336], [2.422, 2.164, 20.88], [1.082, 7.423, 22.716], [6.333, 7.426, 22.719], [6.322, 2.128, 18.992], [4.86, 3.924, 24.104], [6.007, 5.674, 24.532], [7.953, 1.993, 15.231], [2.961, 9.375, 15.092], [2.725, 3.366, 16.283], [7.447, 2.175, 23.009], [3.565, 2.172, 24.473], [3.567, 5.675, 24.474], [0.76, 5.673, 24.529], [10.112, 7.423, 24.109], [10.07, 5.437, 20.361], [5.592, 9.137, 17.767], [3.609, 7.42, 22.518], [4.937, 2.292, 20.5], [8.138, 9.196, 20.748], [8.857, 3.922, 22.527], [7.447, 5.675, 23.011], [6.006, 9.176, 24.531], [3.814, 0.579, 20.407], [2.638, 7.123, 18.752], [0.016, 7.416, 15.775], [9.362, 0.735, 16.471], [2.667, 0.726, 18.778], [0.886, 4.029, 16.223], [3.008, 5.053, 13.292], [10.12, 2.376, 20.36], [0.142, 7.756, 19.365], [9.009, 8.97, 16.392], [1.73, 9.192, 18.506], [5.898, 1.357, 15.215], [5.302, 3.157, 14.844], [0.067, 0.158, 19.117], [7.852, 7.01, 18.689], [2.711, 0.851, 11.511], [6.343, 5.17, 16.954], [7.984, 0.995, 18.562], [5.421, 0.072, 19.223], [4.418, 5.649, 15.391], [6.39, 5.684, 19.019], [4.93, 5.57, 20.561], [6.544, 5.884, 15.152], [0.176, 5.543, 17.38]]}, "structure_after_r2SCAN": {"cell_angstrom": [10.5, 10.5, 30.0], "elements": "O O O Si O O Si O O Si Si Si O O Si Si O Si O Si O Si Si Si O O Si O Si O O O Si Si O O Si O O Si O O Si O O O O O O O O O O Si O Si Si O O Si O O O O O O O O Si O O O O Hf Hf O O O O O O O O Hf Hf O O Hf O O O Hf O O O O Hf Hf O O O O Hf O Hf O O O Hf O Hf Hf O O O O O Hf Hf Hf O O O Hf Hf O O Hf O Hf O O O Hf O Hf O O O O Hf O Hf O Eu Eu O Zr O O O O Eu Zr O O O Eu O O O O Zr O Zr O", "tags": "0110111100111100010000100000110111010111101111010000110011100111100010102121122122212112121111111122221112222122121112211221221112222211211222111111111111111111111111", "positions_angstrom": [[9.99, 1.163, 5.665], [7.094, 1.478, 11.088], [0.718, 7.875, 13.81], [6.334, 0.602, 7.455], [10.278, 8.305, 9.654], [7.763, 3.963, 10.638], [8.296, 2.575, 11.243], [0.472, 9.664, 11.885], [8.33, 4.993, 8.158], [7.31, 4.896, 9.422], [0.389, 2.79, 9.568], [4.767, 8.714, 10.261], [8.648, 10.028, 10.746], [6.75, 6.772, 12.87], [10.016, 8.405, 8.046], [2.273, 7.023, 7.275], [2.165, 5.665, 6.377], [5.911, 6.309, 11.482], [5.89, 4.426, 8.741], [10.462, 2.546, 6.454], [2.137, 4.033, 8.447], [7.879, 7.685, 6.232], [3.849, 4.17, 11.952], [8.198, 4.75, 6.541], [9.816, 9.944, 7.545], [5.176, 10.099, 6.903], [4.969, 8.501, 7.125], [7.59, 0.715, 6.437], [8.974, 2.89, 14.364], [6.955, 6.272, 10.236], [8.616, 7.689, 7.67], [2.33, 9.989, 13.643], [8.054, 7.701, 13.213], [9.772, 8.957, 11.034], [2.608, 6.528, 8.8], [0.506, 4.482, 9.988], [9.007, 10.452, 6.22], [3.876, 2.591, 11.969], [3.047, 4.916, 10.762], [7.176, 0.017, 10.405], [7.206, 9.758, 16.472], [3.49, 7.952, 6.681], [3.396, 5.681, 14.55], [9.053, 7.834, 11.99], [9.587, 2.242, 10.389], [10.36, -0.151, 14.465], [8.546, 9.016, 5.468], [7.651, 9.047, 14.088], [6.987, 0.029, 8.82], [0.841, 7.789, 7.324], [8.214, 6.169, 5.698], [1.482, 3.083, 6.094], [4.744, 7.363, 11.181], [0.774, 9.45, 13.516], [6.249, 7.796, 6.387], [5.566, 3.624, 7.342], [2.01, 5.138, 9.59], [3.712, 7.257, 14.351], [1.601, 1.951, 10.168], [2.477, 4.132, 6.862], [10.492, 2.224, 8.037], [8.68, 2.635, 12.807], [6.081, 9.479, 10.929], [3.522, 9.666, 10.442], [5.346, 4.872, 11.937], [5.664, 2.043, 7.655], [4.088, 3.887, 6.714], [4.992, 8.235, 8.714], [7.891, 8.435, 15.656], [6.736, 4.058, 6.294], [8.553, 6.893, 14.582], [9.41, 3.754, 6.111], [4.024, -0.11, 22.499], [9.292, 0.032, 20.235], [2.611, 5.147, 22.984], [8.215, 4.27, 14.743], [5.666, 7.153, 19.085], [9.232, 1.649, 24.464], [9.234, 8.644, 24.465], [5.946, 1.514, 17.082], [1.496, -0.102, 22.699], [6.747, 3.399, 22.699], [1.174, 8.648, 24.511], [1.519, 1.526, 19.089], [10.528, -0.103, 24.091], [4.869, -0.298, 14.761], [5.166, 3.432, 18.606], [2.612, 8.647, 22.984], [0.683, 1.89, 17.309], [9.233, 5.149, 24.466], [3.332, 8.653, 20.674], [9.145, 3.384, 20.472], [6.72, 7.39, 16.212], [7.984, 1.592, 20.892], [7.844, 3.345, 18.953], [2.082, 5.462, 15.472], [9.285, 6.806, 20.272], [5.025, 3.314, 16.505], [9.275, 6.892, 22.506], [3.982, 8.645, 24.457], [9.276, -0.107, 22.508], [1.173, 1.648, 24.512], [4.144, 6.722, 20.368], [7.976, 5.154, 20.886], [1.445, 5.339, 19.125], [6.748, -0.1, 22.698], [4.022, 3.394, 22.501], [1.494, 3.397, 22.696], [5.275, 6.897, 24.086], [2.778, 5.179, 20.884], [7.864, 8.648, 22.992], [2.61, 1.648, 22.984], [1.649, 8.694, 16.298], [6.421, 1.648, 24.512], [10.547, 3.101, 14.713], [4.176, 8.774, 17.082], [2.366, 3.434, 19.009], [5.275, -0.104, 24.084], [10.528, 3.397, 24.09], [4.021, 3.422, 20.31], [2.793, 1.642, 20.882], [1.497, 6.897, 22.698], [6.748, 6.899, 22.701], [6.672, 1.632, 18.981], [5.275, 3.397, 24.085], [6.422, 5.147, 24.513], [8.415, 1.627, 15.263], [3.354, 8.997, 15.121], [3.16, 2.907, 16.211], [7.862, 1.648, 22.991], [3.98, 1.646, 24.454], [3.982, 5.149, 24.456], [1.175, 5.146, 24.51], [10.527, 6.896, 24.09], [10.43, 4.901, 20.339], [5.917, 8.672, 17.792], [4.024, 6.893, 22.499], [5.3, 1.781, 20.5], [8.538, 8.678, 20.741], [9.272, 3.396, 22.508], [7.863, 5.148, 22.993], [6.422, 8.65, 24.512], [4.18, 0.075, 20.4], [3.012, 6.569, 18.739], [0.292, 6.947, 15.664], [9.778, 0.234, 16.529], [3.034, 0.236, 18.786], [1.309, 3.538, 16.179], [3.112, 4.784, 13.269], [10.475, 1.881, 20.315], [0.511, 7.213, 19.366], [9.312, 8.478, 16.441], [2.087, 8.671, 18.448], [6.406, 0.839, 15.17], [5.819, 2.663, 14.812], [0.412, -0.318, 19.068], [8.228, 6.487, 18.684], [2.7, 0.799, 11.55], [6.575, 4.77, 16.955], [8.338, 0.513, 18.585], [5.783, -0.409, 19.24], [4.772, 5.119, 15.266], [6.746, 5.174, 18.999], [5.294, 5.049, 20.525], [6.819, 5.546, 15.156], [0.525, 4.963, 17.405]]}, "run_times": ["melt and quench of 2 cells with the learned potential PET-MAD, 64 runs (166 atoms): 3,130 to 5,239 s each on 4 vCPUs (AMD EPYC, Intel Xeon).", "r²SCAN relaxation in VASP, 128 runs (166 atoms): 823 to 12,157 s each on 16 vCPUs (AMD EPYC, Intel Xeon).", "HSE06 single point in VASP, 4 runs (166 atoms): 1,653 to 2,322 s each on 16 vCPUs (AMD EPYC, Intel Xeon)."]}